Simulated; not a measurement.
{"what": "the Ti 2p and O 1s XPS lines at a defect", "defect": "a vacancy of N", "place": "in the electrode's outer plane at interface 1", "stack": "amorphous Al₂O₃ between TiN(001) electrodes with 5.2 more O per nm²", "series": ["XPS lines: The electrode's outermost N site at interface 1, in a stack of amorphous Al₂O₃ between TiN(001) electrodes with 5.2 more O per nm², by what takes it", "XPS lines: A vacancy of N, in a stack of amorphous Al₂O₃ between TiN(001) electrodes with 5.2 more O per nm², by its depth"], "model": "The clean cell has 312 atoms and an area of 116 Å², with sides of 10.8 and 10.8 Å. It repeats the electrode and the oxide with no vacuum, so it's a shorted capacitor with two interfaces, whose outer planes of metal are 18.9 Å apart. The electrode is 5 atomic planes of rock-salt TiN(001). It has r²SCAN's lattice. The oxide has 6 O atoms beyond its formula for each interface. So thin a glass lies partly in layers along the electrodes. The learned potential PET-MAD melted the oxide and cooled it over 19 ps to its bulk's density, with springs that kept the electrode whole and the layers from mixing. r²SCAN took the lowest of 3 such stacks, tried 14 local disturbances on it (none of the last round lowered it by over 0.06 eV), and relaxed its atoms and period. It is one model, and a real interface has many structures. A barrier comes from a straight line through the oxide's inner potentials, extended towards the metal, though in a glass they can bend. ", "method": "XPS binding energies by ΔSCF in VASP 6.6.1, with plane waves to 420 eV and PAW potentials, in the meta-GGA r²SCAN, the meta-GGA LAK and the GGA PBEsol, each self-consistent. A binding energy is the total energy with one core electron taken from one atom, less the ground state's, with the atoms held. The valence electrons relax about the hole. The hole is spherical and has no spin, and the other core electrons are frozen, so there are no multiplets, spin–orbit splittings, satellites or widths. The structures were relaxed beforehand in our DFT code's r²SCAN. The runs have the one k-point (¼, ¼, 0), 0.2 eV of Gaussian smearing and no spin. The electron goes to the Fermi level, so the cell stays neutral. The hole's periodic images are removed by this study's own model of a Gaussian charge between grounded plates, with the oxide's calculated optical permittivity. The metal's electrons screen the hole, partly on its own atom, whose gain is counted in the bands within about 1 eV of the Fermi level. Holes are made only in the metal and within about 5.5 Å of it, since in so small a cell a further one and its images can pull the oxide's conduction band down to the Fermi level. The defect has the lowest form that a search found near its site, from starts that were built by rule or proposed by learned potentials. It's named as it was built, and its bonds show what it became. Only a few of the added and near atoms have a hole. Most near ones were picked for a bond to an added atom or for the largest change of their potential in our DFT code, so they aren't typical. The Fermi level sets its charge. Its own images are removed by that model too, with the static permittivity and a charge that is fitted to the far atoms' levels. The PAW files are Al_GW, N, O and Ti_sv. Where mixing didn't settle, a run went on by direct minimisation, and any error from FEXCP is that first try's.", "known_errors": "Against measurements, this study's HSE06 values (r²SCAN's at metals) were off on average by 0.32 eV (28.4%) in 55 shifts of atoms at interfaces or defects (with the right sign in 50 of the 51 of 0.3 eV or more), 0.33 eV (12.1%) in 16 shifts between layers (with the right sign in 16 of the 16 of 0.3 eV or more) and 0.42 eV (42% of a typical shift of 1 eV) in 38 lines counted from another element's or from a metal's Fermi level. Our marks are 25% with nine right signs in ten for each of the first two groups, and 0.5 eV for the third. By those, the first misses. Without GeO₂'s values, whose miss led us to change Ge's PAW file, the first group was 0.29 eV (26.6%) off, and the first misses. 49 more measured values have no calculated one. A measured peak's assignment to a bonding is itself often inferred, and some were measured on another shell, as Ga's and Ge's 3d. Of the shifts in the first two groups, O's 12 were 0.50 eV (32.1%) off. As a test of the frozen core, HSE06's shifts between gas molecules were set against all-electron ΔSCF in PySCF: Ti 2p was, in one shift, 0.29 eV (7%) too large; O 1s was, on average over 15 shifts, 0.02 eV (1%) off. The oxide's binding energies include this model's interface dipole, and are probably too high: against 18 measurements, such stacks' barriers for electrons in our DFT code's HSE06 were 0.8 eV off on average (25%) with oxidised interfaces and 1.3 eV (42%) with stoichiometric ones, mostly too low. In r²SCAN, in two stacks on Ru, a 4 × 4 mesh of k-points lowered the metal's line by 0.12 to 0.13 eV, which can be most of a metal atom's shift, and six of the oxide's by up to 0.06 eV (6% of a shift of 1 eV). In four stacks, twice the area moved eight of the oxide's lines by −0.07 to +0.12 eV. It raised most those whose hole draws part of an electron into the oxide, as happens where the barrier is low. ", "notes": ["With the defect, O198 lies 2.1 Å from its own site in the clean stack; O149 lies 3.0 Å from its own site in the clean stack; O149 has moved onto the site of N121; 7 bonds beyond the defect's own atoms have formed or broken, so the changes include a rearrangement of the stack."], "conventions": "A shift is positive where the binding energy is higher, and counts from a layer's mean line in the clean stack: Ti 2p from that of the electrode and O 1s from that of the amorphous Al₂O₃. A mean line is that of the layer's regular inner atoms, with their mean initial state and the mean screening of up to three of them. In the oxide they are those 3 to 5.5 Å from the metal, which screens them more than it would a thick film, and so unevenly that this zero is uncertain by a few tenths of an eV. A shift's initial-state part is that of the core's Kohn–Sham level in the ground state, and its final-state part is the rest, which comes from how the hole is screened. Each binding energy is calculated as a difference from the same line in a gas, and put on an absolute scale by the measured Ti 2p₃/₂ at 465.4 eV in TiCl₄ (as given in Kahk, Faraday Discuss., 236, 364, 2022) and O 1s at 539.9 eV in H₂O (as given in Huang, J. Chem. Theory Comput., 20, 7990, 2024). A shift uses no measured value. Bader charges are our DFT code's, in r²SCAN, without the hole. Atoms keep their numbers in the clean stack. A depth counts from the plane that divides two layers, which an interface's own atoms can lie on either side of. Added atoms follow the last. A change is an atom's binding energy with the defect, less its own in the clean stack. Places in Å count from the defect's centre, with z across the layers.", "mean_lines_of_the_clean_stack": [{"line": "Ti 2p", "layer": "electrode", "inner_atoms": 13, "of_which_a_hole_counts_in_the_mean": 1, "shift_eV": "the zero", "Ti 2p₃/₂ binding energy from the Fermi level, eV": {"r²SCAN": 455.04, "LAK": 454.91, "PBEsol": 455.49}, "standard_deviation_of_their_initial_state_shifts_in_PBEsol_eV": 0.03}, {"line": "O 1s", "layer": "amorphous Al₂O₃", "inner_atoms": 29, "of_which_a_hole_counts_in_the_mean": 3, "shift_eV": "the zero", "O 1s binding energy from the Fermi level, eV": {"r²SCAN": 530.75, "LAK": 530.79, "PBEsol": 530.82}, "standard_deviation_of_their_initial_state_shifts_in_PBEsol_eV": 0.58, "part of the line that is screening by the other layers, in the continuum model, eV": -0.48}], "the_same_atoms_in_the_clean_stack": [{"atom": "Ti128", "place": "in the electrode's outer plane at interface 1", "bonds_angstrom": {"O149": 1.797, "N127": 2.118, "N121": 2.126, "N108": 2.133, "N120": 2.151, "N98": 2.277}, "bader_charge": 2.05, "Ti 2p shift, eV": {"r²SCAN": 0.85, "LAK": 0.89, "PBEsol": 0.7}, "parts_of_PBEsol's_shift_eV": {"initial_state": 0.35, "final_state": 0.35}, "Ti 2p₃/₂ binding energy from the Fermi level, eV": {"r²SCAN": 455.88, "LAK": 455.8, "PBEsol": 456.19}}, {"atom": "O198", "place": "3.9 Å into the amorphous Al₂O₃ from the electrode's outer plane at interface 1", "bonds_angstrom": {"Al212": 1.795, "Al165": 1.795, "Al294": 1.805}, "bond_angles_degrees": [97, 102, 132], "bader_charge": -1.7, "O 1s shift, eV": {"r²SCAN": -1.18, "LAK": -1.23, "PBEsol": -1.09}, "parts_of_PBEsol's_shift_eV": {"initial_state": -1.05, "final_state": -0.04}, "O 1s binding energy from the Fermi level, eV": {"r²SCAN": 529.57, "LAK": 529.55, "PBEsol": 529.73}, "its_gain_of_electrons_with_the_hole_in_r²SCAN": 0.0}, {"atom": "O149", "place": "1.9 Å into the amorphous Al₂O₃ from the electrode's outer plane at interface 1", "bonds_angstrom": {"Ti128": 1.797, "Al165": 1.933, "Al294": 1.953}, "bond_angles_degrees": [92, 128, 135], "bader_charge": -1.39, "O 1s shift, eV": {"r²SCAN": -0.76, "LAK": -0.8, "PBEsol": -0.72}, "parts_of_PBEsol's_shift_eV": {"initial_state": 0.48, "final_state": -1.2}, "O 1s binding energy from the Fermi level, eV": {"r²SCAN": 529.99, "LAK": 529.99, "PBEsol": 530.1}, "its_gain_of_electrons_with_the_hole_in_r²SCAN": 0.0}], "with_the_defect": [{"place": "in the electrode's outer plane at interface 1", "new_bonds_angstrom": {"Ti101–O149": 2.06, "Ti124–O149": 2.27, "Ti125–O149": 2.17, "Ti128–O198": 2.03, "Ti129–O149": 2.21, "Al257–O310": 2.13, "Al280–O297": 2.2}, "broken_bonds_angstrom": {"Al139–O305": 2.4, "O149–Al165": 3.54, "O149–Al294": 4.57, "O198–Al212": 3.34, "Al235–O278": 2.61}, "atoms_with_a_hole": [{"atom": "Ti128", "which": "2.2 Å from the defect's centre", "place": "in the electrode's outer plane at interface 1", "bonds_angstrom": {"N108": 2.015, "O198": 2.026, "N127": 2.1, "N120": 2.148, "N98": 2.149, "O149": 2.216}, "bader_charge": 2.03, "Ti 2p shift, eV": {"r²SCAN": 0.8, "LAK": 0.83, "PBEsol": 0.68}, "parts_of_PBEsol's_shift_eV": {"initial_state": 0.76, "final_state": -0.08}, "Ti 2p₃/₂ binding energy from the Fermi level, eV": {"r²SCAN": 455.83, "LAK": 455.74, "PBEsol": 456.16}, "change_eV": {"r²SCAN": -0.05, "LAK": -0.06, "PBEsol": -0.03}}, {"atom": "O198", "which": "3.0 Å from the defect's centre", "place": "2.1 Å into the amorphous Al₂O₃ from the electrode's outer plane at interface 1", "bonds_angstrom": {"Al165": 1.78, "Al294": 1.801, "Ti128": 2.026}, "bond_angles_degrees": [112, 123, 125], "bader_charge": -1.6, "O 1s shift, eV": {"r²SCAN": 0.4}, "parts_of_PBEsol's_shift_eV": {"initial_state": 0.85, "final_state": -0.52}, "its_gain_of_electrons_with_the_hole_in_r²SCAN": 0.0, "parts_of_PBEsol's_change_eV": {"final_state": -0.48}}, {"atom": "O149", "which": "0.1 Å from the defect's centre", "place": "in the electrode's outer plane at interface 1", "bonds_angstrom": {"Ti101": 2.064, "Ti125": 2.17, "Ti129": 2.21, "Ti128": 2.216, "Ti124": 2.27}, "bader_charge": -1.38, "O 1s shift, eV": {"r²SCAN": -0.13, "PBEsol": -0.14}, "parts_of_PBEsol's_shift_eV": {"initial_state": 1.64, "final_state": -1.78}, "O 1s binding energy from the Fermi level, eV": {"r²SCAN": 530.62, "LAK": 530.64, "PBEsol": 530.69}, "change_eV": {"r²SCAN": 0.63, "LAK": 0.65, "PBEsol": 0.59}, "parts_of_PBEsol's_change_eV": {"final_state": -0.57}}], "near_atoms_angstrom": {"O149": [-0.05, 0.04, -0.01], "Ti101": [-0.02, 0.04, -2.07], "Ti128": [0.4, -2.12, 0.2], "Ti125": [-0.54, 2.15], "Ti124": [2.19, 0.13], "Ti129": [-2.2, -0.42, 0.13], "N98": [0.39, -2.03, -1.95], "O233": [1.98, 0.68, 1.94], "N90": [2.06, 0.46, -1.99], "N99": [-2.11, -0.38, -1.97], "N91": [2.11, -1.97], "N120": [2.48, -1.61, 0.07], "N127": [-2.45, 0.06], "O198": [0.39, -1.93, 2.22], "O304": [-2.11, -0.36, 2.12], "N113": [1.65, 2.54, 0.04], "N122": [-2.52, 1.68, 0.04]}, "PBEsol's initial-state changes of the near atoms' lines, with no hole, eV": {"Ti101 2p": 0.09, "Ti124 2p": 0.01, "Ti129 2p": 0.09, "O233 1s": -0.01, "O304 1s": 0.2, "N113 1s": 0.01, "N122 1s": 0.09}}], "agreement_of_the_functionals_on_the_changes": {"margin": 0.1, "all methods": {"on_each_atom's_sign": {"agree": 2, "disagree": 0, "too_close_to_tell": 1}, "on_each_pair's_order": {"agree": 3, "disagree": 0}}, "LAK against r²SCAN": {"on_each_atom's_sign": {"agree": 2, "disagree": 0, "too_close_to_tell": 1}, "on_each_pair's_order": {"agree": 3, "disagree": 0}, "mean_difference": 0.0333, "mean_absolute_difference_as_percent_of_the_mean_size": 5.3, "mean_absolute_difference_in_changes_between_atoms_as_percent_of_their_mean_size": 6.1}, "PBEsol against r²SCAN": {"on_each_atom's_sign": {"agree": 2, "disagree": 0, "too_close_to_tell": 1}, "on_each_pair's_order": {"agree": 3, "disagree": 0}, "mean_difference": -0.06, "mean_absolute_difference_as_percent_of_the_mean_size": 9.7, "mean_absolute_difference_in_changes_between_atoms_as_percent_of_their_mean_size": 11.0}}, "median minutes for one hole on 32 CPUs, with each functional starting from the last one's orbitals": {"PBEsol": 9.7, "r²SCAN": 7.0, "LAK": 5.6}, "run_times": ["single points of the ground state in VASP, in PBEsol, then r²SCAN, then LAK, 2 runs (311 to 312 atoms): 1,322 to 1,570 s each on 32 vCPUs (AMD EPYC, Intel Xeon).", "single points with a core hole in VASP, in PBEsol, then r²SCAN, then LAK, 10 runs (311 to 312 atoms): 965 to 1,805 s each on 32 vCPUs (AMD EPYC)."]}